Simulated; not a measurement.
{"formula": "Na4PdGeO6", "space_group": "C2", "property": "Bader charges", "method": {"name": "r²SCAN, with Bader's analysis of the density", "program": "our DFT code", "known_error": "In our tests on over 100 crystals, our DFT code's and VASP's mean charges of an element differed by 0.01 e in the median, and by about 0.3 e at most, in perchlorates, where our DFT code's match a calculation with all the electrons."}, "notes": ["A Bader charge is not an oxidation state: in a salt it's usually smaller, and in an alloy it also counts how the atoms share the space.", "Our own script averages the atoms' charges, and gives any maximum of the density on a bond between two like atoms of a non-metal or metalloid to those atoms.", "The remaining notes are on the crystal's structure and ground state.", "In our tests on compounds of Rh, Ir, Pd, Pt or Au with oxygen or a halogen, the gap in r²SCAN was typically 30 to 50% narrower than HSE06's, which may itself be too wide."], "values": {"mean_charges_e": {"Na": 0.86, "Pd": 1.39, "Ge": 2.43, "O": -1.21}, "mean_basin_volumes_Å3": {"Na": 7.5, "Pd": 11.6, "Ge": 6.5, "O": 13.4}}, "structure": {"cell": {"a": 5.287, "b": 9.158, "c": 5.61, "beta": 108.71}, "sites": [["Na", "2a", 0, 0, 0], ["Na", "2a", 0, 0.3156, 0], ["Na", "2a", 0, 0.6642, 0], ["Na", "2b", 0, 0.1587, 0.5], ["Pd", "2b", 0, 0.826, 0.5], ["Ge", "2b", 0, 0.4917, 0.5], ["O", "4c", 0.1987, 0.6514, 0.704], ["O", "4c", 0.2335, 0.477, 0.2966], ["O", "4c", 0.2436, 0.3482, 0.7041]], "relaxed_in": "r²SCAN", "starting_structure": "a calculated one from the Open Quantum Materials Database"}, "ground_state": {"method": "r²SCAN", "program": "our DFT code", "energy_above_hull_meV_per_atom": 19, "magnetic_order": "none"}, "run_times": {"this_property": ["Our DFT code, r²SCAN single point with Bader charges (12 atoms, 288 k-points): 35 s on 4 vCPUs (Intel Xeon)."]}}